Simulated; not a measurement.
{"material": "amorphous Ge₄₈Se₄₀Te₁₂", "nominal_atomic_percent": {"Ge": 48.0, "Se": 40.0, "Te": 12.0}, "how_its_cells_were_made": "A learned potential (a NEP) cooled 6 melts of about 100 atoms (starting temperature 1200 K) at 0.7 K/ps, under 0.3 GPa, and another, PET-MAD, annealed them. VASP, in r²SCAN+rVV10 without spin, then relaxed each glass's atoms and volume at 0 K. The melts were cooled under a load, which was chosen to bring six trial glasses near their measured densities. So fast a quench leaves more disorder than a real glass has, and the composition may really crystallise or unmix.", "cell": "Number 5 of 6. One cell's values scatter about the glass's.", "atoms_in_the_cell": {"Ge": 48, "Se": 40, "Te": 12}, "structure": {"method": "A learned potential's quench, last relaxed in r²SCAN+rVV10 by our DFT code.", "cubic_cell_side_angstrom": 14.091, "positions_angstrom": {"Ge": [[9.09, 2.05, 12.77], [4.61, 6.5, 10.27], [7.83, 7.94, 4.08], [1.24, 1.1, 3.93], [1.49, 11.41, 11.94], [13.24, 3.65, 5.76], [3.05, 2.9, 5.63], [7.23, 13.77, 4.63], [5.62, 0.06, 6.67], [6.79, 6.52, 5.78], [0.22, 10.02, 9.82], [6.21, 7.93, 13.42], [13.1, 1.55, 2.51], [13.85, 12.4, 1.72], [7.49, 13.35, 8.2], [2.53, 3.54, 10.03], [3.54, 7.36, 5.92], [3.49, 1.33, 9.4], [8.53, 5.17, 7.0], [13.24, 5.32, 9.63], [6.14, 5.55, 2.17], [12.8, 7.38, 4.04], [9.87, 7.39, 11.94], [10.69, 11.13, 13.93], [2.22, 13.4, 8.53], [2.43, 1.1, 13.54], [2.07, 8.22, 12.83], [0.59, 3.66, 13.35], [7.38, 12.17, 12.42], [9.9, 1.8, 7.16], [3.48, 2.35, 1.57], [13.42, 9.24, 6.87], [10.97, 6.12, 7.06], [12.22, 4.39, 13.54], [7.43, 10.3, 3.27], [13.8, 12.66, 9.23], [5.0, 12.84, 11.79], [10.34, 13.96, 10.24], [14.06, 7.54, 0.28], [9.86, 3.31, 3.93], [9.22, 11.86, 10.76], [4.62, 10.51, 6.56], [2.7, 7.19, 8.72], [10.19, 13.42, 0.92], [7.26, 10.13, 13.91], [11.25, 9.5, 3.6], [7.09, 6.33, 10.2], [1.34, 9.88, 4.3]], "Se": [[12.17, 9.26, 8.86], [12.3, 13.39, 3.2], [4.91, 7.35, 1.25], [9.33, 9.22, 0.6], [5.85, 10.9, 1.61], [8.27, 0.97, 9.73], [11.92, 0.13, 8.52], [1.03, 7.68, 10.66], [7.91, 11.09, 8.93], [11.56, 1.81, 5.15], [11.27, 5.36, 4.64], [7.48, 4.34, 9.01], [11.12, 0.72, 12.29], [9.1, 13.6, 6.35], [5.63, 7.88, 7.33], [11.98, 6.37, 0.78], [0.35, 13.49, 11.4], [8.06, 3.13, 5.76], [5.02, 1.07, 11.26], [3.52, 12.96, 6.44], [12.98, 10.55, 0.48], [7.61, 6.08, 12.68], [10.94, 10.44, 11.6], [0.17, 0.39, 0.52], [1.05, 1.53, 6.37], [12.1, 3.82, 7.96], [12.72, 10.76, 5.18], [1.78, 11.75, 2.73], [1.41, 10.09, 7.6], [4.58, 8.46, 11.74], [1.75, 5.79, 13.77], [3.94, 9.35, 4.44], [4.93, 2.16, 7.62], [13.98, 7.03, 6.17], [0.26, 3.31, 10.88], [8.75, 7.91, 9.71], [4.15, 4.47, 11.51], [2.08, 4.87, 8.12], [8.42, 6.17, 2.52], [6.71, 11.37, 5.35]], "Te": [[7.62, 0.0, 0.07], [10.63, 2.79, 0.88], [5.88, 3.36, 0.86], [1.65, 3.72, 2.94], [9.51, 11.92, 3.2], [3.97, 0.88, 3.73], [10.95, 4.79, 11.24], [3.58, 11.53, 9.96], [9.72, 8.72, 5.68], [4.88, 5.23, 4.46], [1.07, 7.48, 2.75], [3.5, 12.64, 13.92]]}}, "density": {"method": "The volume that VASP's r²SCAN+rVV10 gave after the learned potential's quench.", "known_error": "It was about 4% under the measured density in 32 chalcogenide glasses and films.", "g_per_cm3": 4.85}, "thermal_conductivity": {"method": "Calculated by the harmonic theory of Allen and Feldman, in r²SCAN+rVV10 without spin, by our plane-wave PAW DFT code. That relaxed the cell's atoms again at its volume, to 0.003 eV/Å, and found its force constants by perturbation theory, at 300 eV and Γ. They were interpolated to 4×4×4 wavevectors, with the long-ranged forces of the Born charges. A mode's diffusivity sums its couplings to the others by the heat flux, and we gave that sum's delta function a Gaussian's standard deviation of 0.39 meV, which is four spacings of the lower half of the modes. The modes have Bose–Einstein statistics, and the structure is frozen at every temperature. Anharmonicity, the long free paths of sound waves, any electrons' heat and a film's interfaces are left out.", "known_error": "It usually reads low, and it failed its check on changes. For about 35 chalcogenide glasses and films at room temperature, it gave a median of about 0.75 of the measured value, and 0.6 to 1.15 for eight in ten. Most bulk selenides read about 0.7, as did Ge₂Sb₂Te₅, the best-measured film, while one laboratory's films and two Te-rich glasses mostly read high. It followed the changes among bulk Ge–Ga–Se glasses, but among like tellurides it did worse than assuming none. Other temperatures are unchecked, and many such glasses soften or crystallise below 600 K.", "at_300_k_w_per_m_k": 0.196, "along_x_y_and_z_at_300_k_w_per_m_k": [0.199, 0.184, 0.206], "by_temperature_w_per_m_k": {"100 K": 0.175, "150 K": 0.188, "200 K": 0.193, "250 K": 0.195, "300 K": 0.196, "400 K": 0.198, "500 K": 0.199, "600 K": 0.199}}, "dielectric_response": {"method": "Perturbation theory in r²SCAN+rVV10 by our DFT code, on one shifted k-point, with the ions' part from the harmonic modes at Γ. One soft mode can dominate that part in a cell.", "known_error": "These weren't checked against measurements, and defect levels in a quenched cell's gap can inflate them. In 99 chalcogenide cells the electronic constant was a median 6% above that of a method in VASP, and the static one 9%. In this cell, the program warned that the k-points may be too few for this response.", "electronic_dielectric_constant": 12.0, "static_dielectric_constant": 24.2, "mean_born_charges_e": {"Ge": 2.15, "Se": -2.04, "Te": -1.77}}, "run_times": ["r²SCAN+rVV10 relaxation, perturbation theory with a field and Allen–Feldman sums in our DFT code (100 atoms): 1,142 s on 16 vCPUs (AMD EPYC)."]}